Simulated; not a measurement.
{"formula": "C8H22Al2F2N2O8P2", "space_group": "P-1", "property": "point defect", "of": {"defect": "C vacancy", "site_is_one_of": [["C", "2i", 0.0114, 0.48, 0.9363], ["C", "2i", 0.0644, 0.3831, 0.3269], ["C", "2i", 0.1362, 0.2105, 0.4441], ["C", "2i", 0.2013, 0.5156, 0.6486]]}, "method": {"name": "r²SCAN+rVV10 supercell at one k-point, searched from several starting structures in PBEsol, corrected for its size, and set against HSE06's band edges", "program": "VASP 6.6.1, with our DFT code for the band edges and the permittivity, and pydefect 0.10.1 for the correction"}, "notes": ["Charges from +2 to −2 were calculated, in a supercell of 92 atoms whose images lie 9.4 Å apart. There, at one mean-value k-point, away from Γ, VASP relaxed 16 defect structures with PBEsol, and then, with r²SCAN+rVV10, the best at each charge that the defect held. A relaxation stops, often at its first step in the second functional, once it is predicted to gain under 4 meV more in the first or 8 meV in the second, and that gain is counted. One that runs out of steps may have up to 50 meV left. The size correction (after Kumagai and Oba) uses a static permittivity of 3.3 to 4.5 by axis. Of the four sites that C has, only three were calculated.", "Only the nearest neighbours are listed, so longer bonds may be left out.", "The remaining notes are on the crystal's structure and ground state.", "The gap in r²SCAN+rVV10 is typically 20 to 30% too narrow, by our tests."], "caution": "Some of these results are doubtful; see the notes after them.", "values": {"stable_charges": null, "transition_levels": null, "formation_energy_with_fermi_level_at_valence_band_top_eV": null, "formation_energy_with_fermi_level_in_mid_gap_eV": null}, "structure": {"cell": {"a": 4.975, "b": 9.104, "c": 10.513, "alpha": 64.81, "beta": 85.12, "gamma": 77.54}, "sites": [["N", "2i", 0.0476, 0.3635, 0.1926], ["H", "2i", 0.1058, 0.7023, 0.7986], ["H", "2i", -0.0358, 0.1468, 0.4624], ["H", "2i", 0.138, 0.5941, 0.0589], ["H", "2i", 0.1743, 0.2183, 0.5413], ["H", "2i", 0.1958, 0.5169, 0.5449], ["H", "2i", 0.2181, 0.413, 0.929], ["H", "2i", 0.2311, 0.4499, 0.3107], ["H", "2i", 0.2403, 0.2967, 0.1816], ["H", "2i", 0.2342, 0.3872, 0.7258], ["H", "2i", 0.3195, 0.1374, 0.4186], ["H", "2i", 0.3756, 0.5698, 0.6505], ["Al", "2i", 0.2938, 0.8835, 0.1769], ["C", "2i", 0.0114, 0.48, 0.9363], ["C", "2i", 0.0644, 0.3831, 0.3269], ["C", "2i", 0.1362, 0.2105, 0.4441], ["C", "2i", 0.2013, 0.5156, 0.6486], ["P", "2i", 0.2981, 0.8983, 0.8746], ["O", "2i", 0.0186, 0.0513, 0.1413], ["O", "2i", 0.3701, 0.8353, 0.032], ["O", "2i", 0.4031, 0.7628, 0.8262], ["O", "2i", 0.4202, 0.0545, 0.7903], ["F", "2i", 0.23, 0.715, 0.3131]], "relaxed_in": "r²SCAN+rVV10", "starting_structure": "a measured one from the Crystallography Open Database"}, "ground_state": {"method": "r²SCAN+rVV10", "program": "our DFT code", "energy_above_hull_meV_per_atom": 66, "magnetic_order": "none"}, "notes_on_the_results": {"notes": ["The band edges are HSE06's, by our DFT code, 7.7 eV apart. Aligned by the mean electrostatic potential, HSE06's valence-band top lies 0.80 eV below r²SCAN+rVV10's, and its conduction-band bottom 0.43 eV above r²SCAN+rVV10's, whose gap is 6.43 eV with the supercell's settings. Unless it is said below, a deep level stays put while those edges move, so its depth changes by that edge's shift.", "The defect's levels aren't settled, since at a charge of +2 the whole cell rearranged.", "The study goes on without counting those runs of the defect, so none of the numbers below is settled. That leaves no calculated state at a charge of +2, though one there may be stable. It may lie far lower, so any formation energy below may be far too high, and any charge beyond those that were calculated is a guess. As the Fermi level rises through the gap, the defect's charge goes from 0 to −2. (0/−2) lies 6.36 eV above the valence-band top and 1.30 eV below the conduction-band bottom. It takes more than one electron at once (negative U), and there the charge −1 lies 1.22 eV higher.", "At a charge of 0, one H atom nearby moves 1.6 Å, into the empty site, and then has 1 N at 1.02 Å, while one other H atom moves 1.1 Å, and 4 atoms have between them formed 1 H–N bond of 1.02 Å and 1 C–H bond of 1.09 Å. At a charge of −2, one H atom nearby moves 2.0 Å away from the site, and then has 1 Al at 1.65 Å, while one other H atom moves 1.0 Å, and one C and one H have formed a bond of 1.09 Å.", "Formation energy, not settled: 0.00 eV with the Fermi level in mid-gap (0.00 eV at the valence-band top and −2.60 eV at the conduction-band bottom), with a chemical potential, counted from the element at 0 K, of 0.00 eV for C, in equilibrium with elemental C and solid CH₄ from the Materials Project. By these energies the crystal can't form from F₂, H₂, N₂ and O₂ at 1000 K and 1 bar (−1.09 eV for F, −0.71 eV for H, −1.03 eV for N and −1.10 eV for O), so, of the growths that its competing phases allow, the one that needs the least of those gases is taken, whether or not it is the best. Where the energy is below zero, the defect would form until it had moved the Fermi level. These energies put the crystal 66 meV per atom above its competing phases of other formulas, so it is taken as level with them, which narrows the chemical potentials' range or fixes them.", "At a charge of +2 and −2 at least one starting structure didn't settle, or rearranged the whole cell, and is left out. It didn't settle on every site, so a lower one may have been missed.", "These further numbers aren't settled. A state at a charge of +2 isn't counted, since the whole cell rearranged. If it is counted, then by r²SCAN+rVV10's own states, at +2, 0, −1 and −2, (+2/0) lies 1.83 eV above the valence-band top.", "The remaining notes are on the crystal's structure and ground state.", "Its volume ends 5% smaller than in the measured structure from which it began. The calculation leaves out thermal and zero-point expansion."], "on_the_method": {"known_error": "This sort of defect wasn't checked systematically, but donors' levels deeper than 0.1 eV were 0.4 eV from measured ones on average, and anion vacancies' 0.6 eV; formation energies were 0.5 eV off for Schottky and Frenkel pairs, nearly all in halides, and a like calculation of neutral oxygen vacancies was 0.8 eV off."}}, "run_times": {"this_property": ["Our DFT code, r²SCAN single point, 2 runs (46 atoms): 8 s (30 k-points) and 23 s (112 k-points) on 16 vCPUs (AMD EPYC).", "Our DFT code, r²SCAN single point with band energies, 2 runs (46 atoms, 30 k-points): 7 s (bands at 14 k-points) and 20 s (bands at 114 k-points) on 16 vCPUs (AMD EPYC).", "Our DFT code, HSE06 single point with band energies (46 atoms, 16 k-points, bands at 1 k-point): 2.6 min on 16 vCPUs (AMD EPYC).", "Our DFT code, r²SCAN single point with band energies (46 atoms, 54 k-points, bands at 4 k-points): 11 s on 16 vCPUs (AMD EPYC).", "Our DFT code, r²SCAN DFPT Γ-point phonons, permittivity and Born charges with their ground state (46 atoms, 30 k-points, further k-points of its own for the field's response): 97 s on 16 vCPUs (AMD EPYC).", "pydefect, finite-size charge corrections, 23 runs: 2 to 4 s each on 4 vCPUs, summing to 60 s.", "Its runs, timed or not, include those on the perfect crystal, and any on an element, but not those behind its hull of competing phases."]}}